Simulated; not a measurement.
{"material": "ZrW₂ on AlN(000-1)", "family": "contacts to nitride semiconductors", "design": {"semiconductor": "AlN", "face": "(000-1)", "contact": "ZrW2"}, "name": "ZrW₂ on AlN(000-1)", "semiconductor": "AlN", "semiconductor_face": "(000-1)", "contact": "ZrW2", "contact_structure": "relaxed from COD 1540828", "contact_space_group": "Fd-3m", "spin": "none, so any magnetic order is left out", "terminating_element": null, "segregated_element": null, "method": "Periodic cells of alternating semiconductor and contact, each with two interfaces and its own orientation of the contact, which takes the strain. The learned potential PET-MAD chose each cell's endings and arrangement. Our DFT code then relaxed all but the semiconductor's middle in r²SCAN (PAW, 480 eV). A barrier joins r²SCAN's Fermi level to the bulk's HSE06 band edges through the electrostatic potential in that middle, with spin–orbit coupling in the valence edge. It is the named face's, and the interface energy is the mean of that face's and the opposite one's. The interface energy is against the bulk semiconductor and the strained contact, whose strain energy is the learned potential's, at the chemical potentials given, which are in the middle of any range that is left free, and against the pure element for any added atoms. That with no reservoir has each cell at the potentials that favour it least, of those that the two crystals allow. A relaxation has settled once its forces are under 0.12 eV/Å and the next step promises under 0.03 eV, or once they are under 0.35 eV/Å and two steps have gained under 0.03 eV.", "check_against_measurements": {"summary": "This method failed its comparison with measurements on such contacts. Against published electron barriers of 13 contacts on GaN and AlN, it was 1.16 eV off (root mean square), though studies of n-type and p-type layers differ by more than that among themselves. Within one study, the difference between two contacts was 1.00 eV off, which is worse than the 0.42 eV of predicting none. AlGaN₂, BN, most compounds and interface energies are unchecked. That comparison came before the search was made to favour stoichiometric faces, and a rerun of most of its cases was still worse than predicting none. The calculated gaps of GaN and AlN are 3.15 and 5.61 eV, against a measured 3.43 (Liu et al., MRS Proceedings) and 6.02 (Physical Review B 82, 075208, 2010). So these values are this method's, and aren't known to be a real contact's.", "properties": {}}, "notes": ["with one cell, the barrier is that of the arrangement found, and another search could give a different one", "on this polar face the barrier is rough, as the potential's slope in the semiconductor's middle is followed in a straight line to the face", "every interface is clean and at 0 K; the search lets the outer 3 to 4 Å of each crystal mix, which for a reactive metal can take up most or all of the contact, as that may be only 11 Å thick", "the search is short and can miss the lowest arrangement, and the barriers have no image lowering or band bending", "the k-mesh is shifted to leave out the zone's centre, so states at a band's very edge aren't sampled; a negative barrier means that the Fermi level lies in the band, and its size is rough", "VASP supplied the band edges' small steps from the k-mesh to the true extrema, and the spin–orbit shift", "in choosing the cells, any more or less N than a stoichiometric face has was priced at whichever end of the semiconductor's range of chemical potentials favours it least", "the search could add or remove outer atoms, so the element that meets the contact needn't be the one that usually ends this face"], "electron_barrier_eV": 1.23, "hole_barrier_eV": 4.37, "hse06_band_gap_eV": 5.61, "interface_energy_J_per_m2": 1.77, "interface_energy_with_no_reservoir_J_per_m2": 1.87, "values_are": "means over the cells", "cells_without_a_result": 0, "barrier_standard_error_eV": 0.27, "barrier_standard_error_is": "from the 0.27 eV by which such a contact's cells usually scatter", "chemical_potentials_against_the_elements_eV": {"Al": -1.63, "N": -1.63, "Zr": -0.21, "W": -0.1}, "cells": [{"contact_face": "(111)", "contact_strains_percent": [-0.3, -0.3], "area_angstrom2": 25.1, "formula": "Al27N27W13Zr8", "electron_barrier_eV": 1.23, "hole_barrier_eV": 4.37, "interface_energy_J_per_m2": 1.77, "rough_electron_barrier_at_the_opposite_face_eV": 3.11, "k_mesh": [6, 6, 1], "largest_force_eV_per_angstrom": 0.093, "relaxation_settled": true, "thickest_mixed_layer_angstrom": 0.0, "contact_atoms": 21, "contact_atoms_over_3.6_angstrom_from_the_semiconductors": 15, "structure_from_the_learned_potential": {"lattice_angstrom": [[4.659, 2.69, 0.0], [-4.659, 2.69, 0.0], [-0.013, -1.8, 37.993]], "species": ["W", "W", "W", "Zr", "W", "Zr", "Al", "Al", "Al", "N", "N", "N", "Al", "Al", "Al", "N", "N", "N", "Al", "Al", "Al", "N", "N", "N", "Al", "Al", "Al", "N", "N", "N", "Al", "Al", "Al", "N", "N", "N", "Al", "Al", "Al", "N", "N", "N", "Al", "Al", "Al", "N", "N", "N", "Al", "Al", "Al", "N", "N", "N", "Al", "Al", "Al", "N", "N", "N", "Zr", "W", "Zr", "W", "W", "W", "Zr", "W", "Zr", "W", "W", "W", "Zr", "W", "Zr"], "cartesian_positions_angstrom": [[0.004, 0.903, -14.79], [-2.315, 2.236, -14.789], [2.346, 2.25, -14.787], [0.008, 3.586, -13.061], [3.108, 3.588, -12.484], [1.558, 0.895, -12.324], [-1.468, 2.652, -10.244], [-0.071, 5.325, -10.245], [1.543, 2.78, -10.245], [1.554, 0.897, -9.795], [3.106, 3.585, -9.619], [0.0, 3.586, -9.595], [1.553, 0.897, -7.797], [3.106, 3.586, -7.706], [0.001, 3.587, -7.702], [-1.567, 2.696, -7.181], [1.556, 2.673, -7.181], [0.013, 0.01, -7.18], [-1.56, 2.693, -5.26], [0.008, 0.005, -5.26], [1.555, 2.681, -5.26], [1.553, 0.896, -4.68], [-1.553, 0.896, -4.696], [0.0, 3.586, -4.698], [1.553, 0.897, -2.781], [-1.553, 0.897, -2.781], [0.0, 3.586, -2.781], [-1.553, 2.69, -2.193], [0.0, 0.0, -2.193], [1.553, 2.69, -2.193], [-1.553, 2.69, -0.294], [0.0, 0.0, -0.294], [1.553, 2.69, -0.294], [1.553, 0.897, 0.294], [-1.553, 0.897, 0.294], [0.0, 3.586, 0.294], [1.553, 0.897, 2.193], [-1.553, 0.897, 2.193], [0.0, 3.586, 2.193], [-1.553, 2.69, 2.781], [0.0, 0.0, 2.781], [1.553, 2.69, 2.781], [-1.553, 2.69, 4.664], [0.001, -0.001, 4.664], [1.554, 2.69, 4.664], [1.552, 0.898, 5.292], [-1.551, 0.896, 5.292], [-0.001, 3.585, 5.292], [1.551, 0.9, 7.16], [-1.55, 0.896, 7.16], [-0.003, 3.584, 7.16], [-1.56, 2.688, 7.802], [1.555, 2.697, 7.802], [0.006, 5.375, 7.803], [-1.597, 2.694, 9.655], [1.579, 2.728, 9.656], [0.02, 5.34, 9.657], [-0.023, 3.559, 10.338], [-1.52, 0.89, 10.34], [1.542, 0.93, 10.341], [-0.001, 1.793, 11.916], [3.105, 1.794, 12.066], [1.557, 4.477, 12.666], [3.877, 3.131, 14.37], [1.567, 1.78, 14.368], [-0.766, 3.143, 14.374], [1.558, 4.476, 15.998], [0.006, 1.787, 16.571], [-1.549, 4.476, 17.113], [0.78, 3.132, 18.782], [-3.878, 3.131, 18.783], [-1.549, 1.789, 18.784], [-1.552, 4.478, 20.45], [1.554, 4.479, 20.992], [-0.001, 1.788, 21.561]]}, "structure_relaxed_in_r2scan": {"lattice_angstrom": [[4.659, 2.69, 0.0], [-4.659, 2.69, 0.0], [-0.014, -1.804, 38.073]], "species": ["W", "W", "W", "Zr", "W", "Zr", "Al", "Al", "Al", "N", "N", "N", "Al", "Al", "Al", "N", "N", "N", "Al", "Al", "Al", "N", "N", "N", "Al", "Al", "Al", "N", "N", "N", "Al", "Al", "Al", "N", "N", "N", "Al", "Al", "Al", "N", "N", "N", "Al", "Al", "Al", "N", "N", "N", "Al", "Al", "Al", "N", "N", "N", "Al", "Al", "Al", "N", "N", "N", "Zr", "W", "Zr", "W", "W", "W", "Zr", "W", "Zr", "W", "W", "W", "Zr", "W", "Zr"], "cartesian_positions_angstrom": [[-0.001, 0.899, -14.863], [-2.326, 2.24, -14.864], [2.334, 2.246, -14.864], [0.001, 3.588, -13.209], [3.104, 3.585, -12.577], [1.554, 0.896, -12.366], [-1.452, 2.639, -10.297], [-0.094, 5.317, -10.298], [1.545, 2.804, -10.297], [1.553, 0.897, -9.808], [3.106, 3.586, -9.598], [-0.0, 3.586, -9.588], [1.553, 0.897, -7.845], [3.106, 3.586, -7.731], [-0.0, 3.586, -7.73], [-1.571, 2.699, -7.169], [1.555, 2.67, -7.169], [0.016, 0.011, -7.169], [-1.563, 2.694, -5.277], [0.009, 0.006, -5.276], [1.554, 2.679, -5.277], [1.553, 0.897, -4.662], [-1.553, 0.897, -4.678], [0.0, 3.586, -4.681], [1.553, 0.897, -2.781], [-1.553, 0.897, -2.781], [0.0, 3.586, -2.781], [-1.553, 2.69, -2.193], [0.0, 0.0, -2.193], [1.553, 2.69, -2.193], [-1.553, 2.69, -0.294], [0.0, 0.0, -0.294], [1.553, 2.69, -0.294], [1.553, 0.897, 0.294], [-1.553, 0.897, 0.294], [0.0, 3.586, 0.294], [1.553, 0.897, 2.193], [-1.553, 0.897, 2.193], [0.0, 3.586, 2.193], [-1.553, 2.69, 2.781], [0.0, 0.0, 2.781], [1.553, 2.69, 2.781], [-1.553, 2.689, 4.675], [0.001, 0.0, 4.675], [1.553, 2.69, 4.676], [1.554, 0.898, 5.273], [-1.552, 0.895, 5.273], [-0.001, 3.586, 5.273], [1.553, 0.902, 7.168], [-1.547, 0.894, 7.167], [-0.004, 3.583, 7.167], [-1.561, 2.684, 7.765], [1.553, 2.701, 7.765], [0.01, 5.375, 7.766], [-1.601, 2.683, 9.656], [1.572, 2.735, 9.656], [0.031, 5.34, 9.657], [-0.037, 3.561, 10.272], [-1.512, 0.875, 10.275], [1.552, 0.943, 10.27], [0.002, 1.79, 11.921], [3.105, 1.795, 12.031], [1.546, 4.474, 12.821], [3.866, 3.126, 14.386], [1.562, 1.778, 14.385], [-0.78, 3.144, 14.387], [1.545, 4.476, 16.03], [-0.007, 1.786, 16.608], [-1.56, 4.475, 17.132], [0.77, 3.129, 18.803], [-3.89, 3.13, 18.804], [-1.559, 1.786, 18.8], [-1.561, 4.475, 20.451], [1.545, 4.474, 20.999], [-0.009, 1.784, 21.576]]}}], "notes_on_the_results": {"notes": ["the search could add or remove atoms at the chemical potentials given, as if from a reservoir, and the interface energy includes what that gained; had the two crystals been their only source, with pure elements left over, the same cells would give 1.87 J/m², or less if those elements reacted in turn"]}, "run_times": ["structure search with the learned potential PET-MAD (75 atoms): 552 s on 16 vCPUs (AMD EPYC).", "r²SCAN relaxation in our DFT code (75 atoms): 94 s on 16 vCPUs (AMD EPYC).", "r²SCAN single point in our DFT code (75 atoms): 186 s on 16 vCPUs (Intel Xeon)."]}